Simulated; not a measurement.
{"material": "amorphous Nb₀.₉Hf₀.₁O₂.₄₅ on 4H-SiC", "family": "amorphous insulators on GaN and silicon carbide", "design": {"channel": "4H-SiC", "host": "Nb", "guest": "Hf", "share": 0.1, "nitrogen": 0}, "what": "one cell of amorphous Nb₀.₉Hf₀.₁O₂.₄₅", "formula": "Hf3Nb26O71", "method": "Quenched from the melt with the learned potential PET-MAD, which also gave the vibrations, and relaxed with its cell in r²SCAN (our DFT code). The gap with vibrations is from one snapshot, so its difference from the gap at rest is noisy. A gap is at Γ. It passes over one filled level for every 20 anions, and up to as many empty ones that are spread over fewer than ten atoms. Our DFT code is version 0.2.0, and VASP is version 6.6.1, in our patched build r10. PET-MAD gives forces in two ways, as the gradient of its energy and by a quicker direct prediction, which needn't agree with it. This cell was quenched with the gradient, and the glasses in the method's own check against measurements with the direct forces. The optical permittivity is from r²SCAN in VASP.", "check_against_measurements": {"summary": "Barriers for holes were compared with 18 photoemission values from three groups, mostly of simple oxides on GaN. A change of insulator within one group's values was 0.63 eV off, against 1.03 eV for predicting no change, but among the metal oxides alone it was hardly better than predicting no change. Barriers for electrons failed the same check (1.6 eV off, no better than no change), and oxynitrides, the interface's own dipole and the other properties are unchecked.", "properties": {"barrier for holes": {"bar": "missed, with an error in a change of 0.63 eV, where 0.5 was allowed and predicting no change gives 1.03", "least_change_taken_as_resolved": "0.65 eV"}}, "failed": {"barrier for electrons": "an error in a change of 1.63 eV, against a bar of 0.50 and 1.60 for predicting no change"}}, "known_limit": "Against 12 measured cases on GaN and SiC, ten of this method's conduction edges were within about 0.8 eV, as often high as low. MgO's was about 3 eV too low, and that of an oxide of Al and Ti 1.5 eV too high. So a change in the barrier for electrons between insulators was no better than predicting none.", "caveats": ["By our own rule, a cell is partly crystallised if its cations' strongest Bragg peak is over half a perfect crystal's. Glassy ones have 0.15 to 0.4 of it, and some lie between.", "The hybrid's gaps of these glasses can miss those of real films by about 2 eV either way. Silica's is 9.9 eV against a measured 8.9 (Afanas'ev and Stesmans, 2000), and MgO's barriers on GaN are 2.3 eV for holes and 0.1 for electrons, against a measured 1.2 and 2.8 (Supardan and colleagues, 2019)."], "quench_ps": 13.8, "partly_crystallised": false, "density_g_cm3": 3.993, "optical_permittivity_zz": 4.032, "gap_ev": {"r2scan": 3.348, "hse06": 4.349, "dielectric_dependent_pbe0": 5.093, "dielectric_dependent_pbe0_with_vibrations": 4.867}, "cations": {"Hf": {"anions_around": 5.333, "median_bond_angstrom": 2.036}, "Nb": {"anions_around": 5.269, "median_bond_angstrom": 1.941}}, "largest_force_left_ev_angstrom": 0.031, "structure_from_learned_potential": {"lattice_angstrom": [[11.943, 0.0, 0.0], [0.0, 11.943, 0.0], [0.0, 0.0, 11.943]], "sites_fractional": [["O", 0.338, 0.0804, 0.9556], ["Nb", 0.4337, 0.5687, 0.637], ["Nb", 0.2034, 0.1104, 0.022], ["Nb", 0.1759, 0.4205, 0.1078], ["O", 0.8948, 0.1038, 0.8335], ["O", 0.8247, 0.2065, 0.6136], ["O", 0.7122, 0.0104, 0.7071], ["Nb", 0.0571, 0.8754, 0.503], ["Nb", 0.9953, 0.7267, 0.7775], ["O", 0.0109, 0.0227, 0.4229], ["O", 0.7699, 0.043, 0.468], ["O", 0.0827, 0.3988, 0.2355], ["Nb", 0.0215, 0.2027, 0.7822], ["Nb", 0.3895, 0.1621, 0.4052], ["O", 0.2328, 0.4939, 0.4559], ["O", 0.1918, 0.9302, 0.9823], ["O", 0.8941, 0.8423, 0.8142], ["O", 0.8805, 0.4299, 0.3914], ["Nb", 0.2829, 0.7855, 0.3386], ["O", 0.5885, 0.8719, 0.4084], ["Nb", 0.8661, 0.444, 0.0536], ["Hf", 0.6473, 0.7202, 0.4776], ["O", 0.3532, 0.8675, 0.4697], ["O", 0.0604, 0.7459, 0.6412], ["O", 0.7204, 0.8308, 0.569], ["O", 0.0179, 0.1592, 0.2436], ["O", 0.313, 0.6551, 0.6126], ["O", 0.6737, 0.3029, 0.4479], ["O", 0.4504, 0.495, 0.4953], ["Nb", 0.3344, 0.9113, 0.9177], ["O", 0.7226, 0.965, 0.9512], ["O", 0.3521, 0.6445, 0.342], ["Nb", 0.6059, 0.5972, 0.1822], ["O", 0.5562, 0.6581, 0.598], ["O", 0.1557, 0.9059, 0.3577], ["O", 0.2206, 0.7737, 0.1922], ["O", 0.645, 0.7527, 0.9138], ["Nb", 0.3801, 0.4788, 0.3495], ["O", 0.4062, 0.8637, 0.2612], ["O", 0.2253, 0.1549, 0.3768], ["O", 0.399, 0.3133, 0.3827], ["O", 0.488, 0.9117, 0.9747], ["Nb", 0.3421, 0.9525, 0.6009], ["O", 0.4603, 0.6156, 0.7973], ["O", 0.6442, 0.6674, 0.3134], ["O", 0.7998, 0.3917, 0.9264], ["Nb", 0.8023, 0.3287, 0.5053], ["O", 0.5075, 0.4943, 0.2571], ["O", 0.5311, 0.0744, 0.4326], ["Hf", 0.6397, 0.9715, 0.5514], ["O", 0.168, 0.2848, 0.768], ["O", 0.5513, 0.5436, 0.0212], ["O", 0.5583, 0.7392, 0.1196], ["O", 0.2907, 0.4491, 0.2116], ["O", 0.4109, 0.09, 0.2674], ["O", 0.1702, 0.7251, 0.4548], ["O", 0.3141, 0.7591, 0.9683], ["O", 0.0185, 0.7916, 0.0871], ["O", 0.7455, 0.5435, 0.1402], ["Nb", 0.5165, 0.9649, 0.2972], ["O", 0.9463, 0.3428, 0.7745], ["O", 0.9178, 0.2248, 0.43], ["O", 0.4949, 0.9406, 0.6315], ["O", 0.9234, 0.6271, 0.2524], ["O", 0.9177, 0.5877, 0.7646], ["Nb", 0.8927, 0.7075, 0.1179], ["Nb", 0.8998, 0.089, 0.533], ["Nb", 0.5839, 0.6121, 0.8892], ["O", 0.0154, 0.4153, 0.031], ["O", 0.239, 0.4408, 0.941], ["Nb", 0.9112, 0.6094, 0.4133], ["O", 0.1526, 0.5276, 0.7049], ["O", 0.1904, 0.038, 0.1648], ["Nb", 0.6214, 0.8624, 0.0411], ["O", 0.1012, 0.7223, 0.8846], ["Nb", 0.2336, 0.4225, 0.7892], ["O", 0.6902, 0.5315, 0.8084], ["O", 0.943, 0.9436, 0.5962], ["Nb", 0.1733, 0.7388, 0.0452], ["O", 0.3716, 0.4312, 0.7145], ["O", 0.2076, 0.262, 0.0767], ["Nb", 0.1247, 0.0643, 0.3048], ["O", 0.8946, 0.6053, 0.0014], ["O", 0.1595, 0.59, 0.0774], ["O", 0.7778, 0.6147, 0.4845], ["O", 0.1766, 0.9261, 0.5879], ["O", 0.6105, 0.9648, 0.1738], ["O", 0.8442, 0.3365, 0.1666], ["Nb", 0.8056, 0.9782, 0.8221], ["O", 0.035, 0.1401, 0.6484], ["O", 0.0942, 0.1339, 0.9134], ["O", 0.782, 0.4304, 0.6327], ["Nb", 0.8323, 0.4586, 0.7744], ["Nb", 0.1659, 0.5931, 0.5477], ["Hf", 0.9542, 0.3107, 0.2854], ["O", 0.0157, 0.5522, 0.5169], ["O", 0.3443, 0.102, 0.5533], ["O", 0.9535, 0.7598, 0.4356], ["O", 0.3194, 0.9163, 0.7649], ["O", 0.7733, 0.8014, 0.1105]]}, "structure_after_r2scan": {"lattice_angstrom": [[12.316, 0.197, 0.112], [0.197, 11.765, 0.321], [0.112, 0.321, 11.744]], "sites_fractional": [["O", 0.3166, 0.0841, 0.9512], ["Nb", 0.4382, 0.5477, 0.6397], ["Nb", 0.1873, 0.1155, 0.0276], ["Nb", 0.1823, 0.429, 0.1135], ["O", 0.8913, 0.0937, 0.8222], ["O", 0.8101, 0.2041, 0.6076], ["O", 0.712, 0.011, 0.6945], ["Nb", 0.0601, 0.8768, 0.5181], ["Nb", 0.9908, 0.715, 0.795], ["O", 0.0102, 0.0264, 0.4306], ["O", 0.7666, 0.0346, 0.4614], ["O", 0.0861, 0.4109, 0.2395], ["Nb", 0.0184, 0.1978, 0.7789], ["Nb", 0.3846, 0.1569, 0.4022], ["O", 0.2436, 0.4799, 0.464], ["O", 0.1857, 0.9236, 0.9854], ["O", 0.8856, 0.8309, 0.8245], ["O", 0.8879, 0.4417, 0.3955], ["Nb", 0.2781, 0.7896, 0.3385], ["O", 0.587, 0.8591, 0.4081], ["Nb", 0.8777, 0.4575, 0.0417], ["Hf", 0.6536, 0.7075, 0.4853], ["O", 0.3528, 0.8799, 0.4604], ["O", 0.0491, 0.7521, 0.6557], ["O", 0.7098, 0.8202, 0.5803], ["O", 0.0242, 0.1732, 0.2438], ["O", 0.3228, 0.641, 0.6139], ["O", 0.6761, 0.3264, 0.4311], ["O", 0.4551, 0.484, 0.4905], ["Nb", 0.3305, 0.9153, 0.9243], ["O", 0.7093, 0.9736, 0.9378], ["O", 0.3434, 0.6411, 0.3417], ["Nb", 0.6232, 0.5989, 0.1839], ["O", 0.5626, 0.6313, 0.5998], ["O", 0.1543, 0.9073, 0.3658], ["O", 0.2085, 0.7774, 0.1986], ["O", 0.6202, 0.7651, 0.9084], ["Nb", 0.3889, 0.4797, 0.346], ["O", 0.4034, 0.8534, 0.2541], ["O", 0.2247, 0.1552, 0.379], ["O", 0.4033, 0.3078, 0.3756], ["O", 0.4781, 0.9226, 0.9831], ["Nb", 0.3437, 0.9481, 0.602], ["O", 0.4655, 0.587, 0.8004], ["O", 0.6607, 0.6478, 0.3229], ["O", 0.8082, 0.3968, 0.9224], ["Nb", 0.7963, 0.3373, 0.4994], ["O", 0.5117, 0.5015, 0.2529], ["O", 0.5245, 0.0662, 0.4272], ["Hf", 0.6346, 0.964, 0.5479], ["O", 0.1623, 0.2744, 0.7798], ["O", 0.5751, 0.5421, 0.023], ["O", 0.5705, 0.7401, 0.1285], ["O", 0.2978, 0.4435, 0.2097], ["O", 0.4011, 0.0819, 0.2652], ["O", 0.1788, 0.7257, 0.4691], ["O", 0.3158, 0.7593, 0.98], ["O", 0.0135, 0.7988, 0.082], ["O", 0.7669, 0.5685, 0.1274], ["Nb", 0.5059, 0.9542, 0.2965], ["O", 0.9385, 0.3347, 0.7595], ["O", 0.904, 0.2264, 0.4225], ["O", 0.4916, 0.9278, 0.6295], ["O", 0.9231, 0.6452, 0.2522], ["O", 0.9294, 0.5739, 0.7526], ["Nb", 0.8886, 0.7177, 0.107], ["Nb", 0.8849, 0.0866, 0.5302], ["Nb", 0.5866, 0.6151, 0.8845], ["O", 0.0206, 0.4237, 0.0249], ["O", 0.2443, 0.4382, 0.9428], ["Nb", 0.9237, 0.6207, 0.4153], ["O", 0.1569, 0.5209, 0.7109], ["O", 0.1832, 0.0315, 0.1711], ["Nb", 0.6166, 0.8742, 0.0333], ["O", 0.1053, 0.7217, 0.8879], ["Nb", 0.2364, 0.4072, 0.7939], ["O", 0.7055, 0.5557, 0.8061], ["O", 0.9375, 0.9464, 0.6087], ["Nb", 0.1697, 0.7505, 0.0455], ["O", 0.3703, 0.4094, 0.7151], ["O", 0.1973, 0.2624, 0.0793], ["Nb", 0.1225, 0.0707, 0.3126], ["O", 0.9081, 0.624, 0.9812], ["O", 0.1602, 0.5934, 0.08], ["O", 0.799, 0.6274, 0.4985], ["O", 0.18, 0.9238, 0.5933], ["O", 0.5993, 0.9651, 0.172], ["O", 0.8502, 0.3552, 0.1669], ["Nb", 0.8034, 0.9741, 0.8114], ["O", 0.0299, 0.1438, 0.6423], ["O", 0.0717, 0.1289, 0.9289], ["O", 0.7664, 0.4304, 0.6305], ["Nb", 0.8308, 0.4601, 0.7652], ["Nb", 0.1765, 0.581, 0.5504], ["Hf", 0.9565, 0.3246, 0.2855], ["O", 0.0324, 0.5517, 0.5096], ["O", 0.3458, 0.1028, 0.5595], ["O", 0.9697, 0.7683, 0.4377], ["O", 0.3201, 0.9134, 0.7696], ["O", 0.7711, 0.8147, 0.0944]]}, "run_times": ["r²SCAN and HSE06 on the channel's crystal in our DFT code (8 atoms): 8 s on 16 vCPUs (Intel Xeon).", "melt and quench of the insulator on the channel with PET-MAD, 10 runs (273 atoms): 1,154 to 2,070 s each on 16 vCPUs (AMD EPYC).", "r²SCAN relaxation of the stack in our DFT code, 10 runs (369 atoms): 329 to 672 s each on 16 vCPUs (AMD EPYC, Intel Xeon).", "melt, quench and vibrations of the glass with PET-MAD, on its energy's gradient, 6 runs (100 atoms): 2,597 to 3,628 s each on 4 vCPUs (AMD EPYC, Intel Xeon).", "r²SCAN relaxation of the glass in our DFT code, 6 runs (100 atoms): 145 to 1,783 s each on 16 vCPUs (AMD EPYC, Intel Xeon).", "levels of the glass in our DFT code, once with HSE06 and twice with dielectric-dependent PBE0, 6 runs (100 atoms): 257 to 800 s each on 16 vCPUs (AMD EPYC, Intel Xeon)."]}